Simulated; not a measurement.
{"formula": "CuHgUI6", "space_group": "C2", "property": "magnetic ground state among collinear orders", "method": {"name": "r²SCAN+rVV10", "program": "dft", "known_error": "On compounds of Ce, Yb and the actinides in our tests, it told rightly whether a magnet has a net moment or is an antiferromagnet in 29 of 41, and gave moments to 30 of 43 that have no magnetic order. Its competing phases and elements may have used any of our builds. Put on one zero, their energies agreed within 0.13 meV per atom in nine of ten, but about one magnetic run in fifty ended in another state."}, "notes": ["The moments are spins alone, and a site's is that within a sphere whose radius is about 0.4 of its atom's shortest bond.", "A label such as I2 counts that element's sites, in the structure's order.", "The values with spin–orbit coupling rest on a further run, with no atom moved and the spins started along c. All the others leave it out. A small change in an actinide's spin doesn't show that the coupling matters little.", "r²SCAN binds monovalent Cu in halides too weakly against divalent Cu and the metal, by 0.3 to 0.5 eV for each Cu atom in our tests against measurement. So it makes the real CuCl, CuBr and CuI unstable, and halides with less Cu too stable.", "A partly filled 5f shell has several states in r²SCAN, and a calculation can end in one that is up to 0.1 eV per atom above the lowest, with another gap and another ranking of the magnetic orders.", "The moments on uranium are the spins alone, without the orbital moment, which opposes the spin and is usually as large or larger. The real moments on uranium, and their order, may be quite different, or they may vanish.", "r²SCAN puts the filled 5f levels of uranium too high and the empty ones too low, which can close a gap.", "Without a U, r²SCAN+rVV10 can turn an insulating oxide or halide with moments into a metal.", "r²SCAN+rVV10 can give a metal moments that are too large, or that the real one lacks, and can choose the wrong order."], "caution": "Some of these results are doubtful; see the notes after them.", "values": {"magnetic_order": "antiferromagnetic", "kind_of_order_is_decided_in_this_method": true, "net_moment_μB_per_formula_unit": 0.0, "site_moments_μB": {"U": [2.52, -2.52], "I2": [0.03, -0.03]}, "with_spin_orbit": {"sizes_of_spin_moments_μB": {"U": 2.34}}, "without_it_on_the_same_k_points": {"sizes_of_spin_moments_μB": {"U": 2.52}}, "list_of_orders": [{"order": "the ground state's order (spins opposed in none of the U–U pairs at 7.01 Å, all at 7.17 Å and half at 7.61 Å)", "energy_meV_per_magnetic_atom": -16.0}, {"order": "spins opposed in all of the U–U pairs at 7.01 Å, none at 7.17 Å and none at 7.61 Å", "energy_meV_per_magnetic_atom": -12.8}, {"order": "spins opposed in none of the U–U pairs at 7.01 Å, none at 7.17 Å and all at 7.61 Å", "energy_meV_per_magnetic_atom": -6.0}, {"order": "spins opposed in all of the U–U pairs at 7.01 Å, all at 7.17 Å and half at 7.61 Å", "energy_meV_per_magnetic_atom": -5.8}, {"order": "parallel spins", "energy_meV_per_magnetic_atom": 0}]}, "structure": {"cell": {"a": 7.173, "b": 13.432, "c": 7.007, "beta": 88.08}, "sites": [["Cu", "2a", 0, 0, 0], ["Hg", "2b", 0, 0.2756, 0.5], ["U", "2a", 0, 0.5831, 0], ["I", "4c", 0.183, 0.0783, 0.7205], ["I", "4c", 0.172, 0.749, 0.7471], ["I", "4c", 0.22, 0.4202, 0.7828]], "relaxed_in": "r²SCAN+rVV10", "starting_structure": "a calculated one from the Alexandria database"}, "ground_state": {"method": "r²SCAN+rVV10", "program": "dft", "energy_above_hull_meV_per_atom": 96}, "notes_on_the_results": {"notes": ["By their coarse meshes of k-points, the list's energies can be several meV off.", "The crystal's relaxation moved far from the starting structure.", "The crystal's strongest bonds, judged by their lengths, formed chains before its relaxation, and now form a three-dimensional network.", "Spins are parallel out to 7.01 Å, and opposed in all of the U–U pairs at 7.17 Å and in half at 7.61 Å. The spins form alternating (110) layers, 6.3 Å apart. With its spins parallel, the net moment is 2.95 μB per formula unit, which counts the spin outside the spheres too.", "This is the lowest state found from 16 collinear starts. The list's distances and energies, per U, are from rougher runs with fewer k-points, on one structure close to the final one. With the two compared states relaxed and with the full k-points, this state lies 16.9 meV per U below parallel spins.", "Spin–orbit coupling takes the ground state's density of states at the Fermi level from 0.17 to 0.25 per eV per atom."]}}